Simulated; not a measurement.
{"formula": "Np3P4", "space_group": "I-43d", "property": "Mössbauer parameters", "of": {"nucleus": "237Np"}, "method": {"name": "r²SCAN", "program": "dft", "known_error": "In our tests its isomer shifts missed 6 measured ones by 6 mm/s on average, of a range of 92."}, "notes": ["The parameters are for atoms at rest. They are calculated with harder PAW data than usual. Velocities are for the γ ray of 59.54 keV. The coupling is eQVzz, for the ground level's tabulated quadrupole moment Q of +3886 mb (Stone, IAEA, INDC(NDS)-0833, 2021).", "The isomer shift is against NpAl₂, from the density at the nucleus by a straight line that is fitted to the measured shifts of 6 sites. So few sites, of which only one is in a metal, make the known error itself unsure. The one of Np(VI) was missed by 16 mm/s when it was left out of the fit. We haven't compared this nucleus's calculated couplings with measured ones.", "Spin–orbit coupling is left out, which can move the gradients at and beside Np. In our tests it moved some heavy elements' by next to nothing, and Bi's in Bi₂Se₃ by over half.", "The gradients are those of the magnetic state, whose order, uneven filling of the orbitals or slight distortion can give a site a gradient or an asymmetry that the structure's symmetry forbids.", "The remaining notes are on the crystal's structure and ground state.", "A partly filled 5f shell has several states in r²SCAN, and a calculation can end in one that is up to 0.1 eV per atom above the lowest, with another gap and another ranking of the magnetic orders.", "The ground state's moments on neptunium are the spins alone, without the orbital moments that spin–orbit coupling brings. The real moments on neptunium, and their order, may be quite different, or they may vanish.", "The ground state's two gaps alone don't show whether spin–orbit coupling has inverted the bands.", "With spin–orbit coupling a gap in r²SCAN is usually too narrow, unless the bands are inverted, so it needn't be nearer the real one than the gap without.", "r²SCAN can choose the wrong magnetic order, or give one to a crystal that really has none."], "caution": "The crystal's structure or ground state is in some doubt; see the notes after the results.", "structure": {"cell": {"a": 8.306}, "sites": [["Np", "12a", 0.375, 0, 0.25], ["P", "16c", 0.0796, 0.0796, 0.0796]], "relaxed_in": "r²SCAN", "starting_structure": "a calculated one from the Alexandria database"}, "values": {"sites": {"Np": {"isomer_shift_mm_per_s": 0, "quadrupole_coupling_mm_per_s": null}}}, "ground_state": {"method": "r²SCAN", "program": "dft", "energy_above_hull_meV_per_atom": 59, "magnetic_order": "ferromagnetic"}, "notes_on_the_results": {"notes": ["At Np the calculation gives a quadrupole coupling eQVzz of +8.31 mm/s, from Vzz = +4.25 along ⟨100⟩ and η = 0, with Vzz in 10²¹ V/m².", "No quadrupole coupling is given as a value, since the f shell may be partly filled, and this calculation can't be relied on for which of its orbitals are filled.", "No hyperfine field is given, since at Np it usually comes mostly from the 5f electrons' orbital moment, which needs spin–orbit coupling.", "The remaining notes are on the crystal's structure and ground state.", "In r²SCAN, a gap as narrow as this crystal's is often half the real one, or less."]}, "run_times": {"this_property": ["r²SCAN single point with electric field gradients (14 atoms, 8×8×8 k-mesh, spin-polarised, 800 eV cutoff): 2.4 min on 16 vCPUs (AMD EPYC)."]}}